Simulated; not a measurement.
{"formula": "Cu2InCrO4", "space_group": "P-3m1", "property": "refractive index and optical absorption", "method": {"name": "r²SCAN+U by independent particles, moved to HSE06's gap, without excitons, local fields, phonons or spin–orbit coupling", "program": "dft", "known_error": "We have no test on magnets, and in our tests on 54 other crystals with direct gaps over 1.2 eV, it missed the refractive index measured below the gap by 3% on average."}, "notes": ["In a magnet one shift for all transitions is crude, and those within an ion's own shell, which colour many such crystals, are missing.", "Spin–orbit coupling, which is left out, may change the gap and this spectrum.", "The onsets share the error of HSE06's gap. In our tests on 44 magnetic insulators of 3d metals, HSE06 missed the measured gap, mostly an edge of absorption, by 0.7 eV on average, and was usually too wide.", "The remaining notes are on the crystal's structure and ground state.", "r²SCAN binds monovalent Cu in oxides too weakly against divalent Cu and the metal, by about 0.1 eV for each Cu atom in our test against measurement. So it makes Cu₂O unstable against CuO and Cu, though the real one is stable.", "In our tests on oxides, the gap in r²SCAN with a U missed measured ones by 0.5 eV on average, and was about as often too wide as too narrow.", "r²SCAN+U can choose the wrong magnetic order, or give one to a crystal that really has none."], "caution": "The crystal's structure or ground state is in some doubt; see the notes after the results.", "values": {"refractive_index_at_long_wavelengths": 2.22, "electronic_permittivity": 4.91, "refractive_index_at_589_nm": 2.31, "refractive_index_at_589_nm_by_polarisation": {"across c": 2.38, "along c": 2.17}, "birefringence_at_long_wavelengths": 0.171, "birefringence_at_589_nm": 0.214, "abbe_number": null, "onset_of_direct_absorption_at_1_per_μm_eV": 3.7, "onset_above_band_gap_eV": 1.55, "onset_of_direct_absorption_at_10_per_μm_eV": 3.76, "direct_absorption_at_589_nm_per_μm": 0, "efficiency_of_an_ideal_solar_cell_0.5_μm_thick_by_direct_absorption_percent": 0.5}, "structure": {"cell": {"a": 3.148, "c": 11.464}, "sites": [["Cu", "2d", "1/3", "2/3", 0.2597], ["In", "1a", 0, 0, 0], ["Cr", "1b", 0, 0, 0.5], ["O", "2d", "1/3", "2/3", 0.0993], ["O", "2d", "1/3", "2/3", 0.4186]], "relaxed_in": "r²SCAN+U (U = 1 eV on Cr)", "starting_structure": "a calculated one from the Open Quantum Materials Database"}, "ground_state": {"method": "r²SCAN+U", "program": "dft", "energy_above_hull_meV_per_atom": 56, "magnetic_order": "ferromagnetic", "kind_of_order_is_decided_in_this_method": false}, "notes_on_the_results": {"notes": ["Every transition is moved up by 1.54 eV, which makes the least direct gap 3.30 eV, as in HSE06. The band gap in HSE06 is 2.14 eV, and without a phonon or the flip of a spin nothing is absorbed between the two.", "The transition across r²SCAN+U's least direct gap, at Γ, is weak: its Kane energy 2|p|²/m is 0.15 eV, as a mean over polarisations (0.22 across c and 0.00 along c). That is summed over the 2 transitions within about 0.03 eV of the lowest. The first transition at that point whose mean Kane energy is 1 eV or more lies 2.13 eV higher.", "Direct absorption that is under 1 per μm, but can still matter in a thick piece, begins at the least direct gap of 3.30 eV.", "Some polarisation reaches 1 per μm at 3.69 eV, and at 3.82 eV all of them do, a spread of 0.14 eV. By axis, it is first reached at 3.69 eV across c and 3.82 eV along c.", "Up to 10 eV, the mean ε₂, smoothed, has peaks of 8.6 at 5.2 eV and 3.8 at 8.3 eV.", "The mean index rises by 0.0822 from 656 to 486 nm, for an Abbe number of 16.0, which doesn't count, since with the flip of a spin the crystal could absorb some of that light across its band gap.", "Sunlight (AM1.5G) offers 11.7 mA/cm² above the band gap of 2.14 eV, of which a film 500 nm thick on a mirror, with no reflection at its front, absorbs 0.3 by direct transitions. With only the radiative loss of a perfect absorber with that gap, a film's efficiency would be 0.5%.", "The remaining notes are on the crystal's structure and ground state.", "The magnetic order is undecided, since the lowest states are too close to rank with confidence.", "The gap depends on the order: in r²SCAN+U and on the same k-points, another state, with opposed spins and no net moment, has a gap that is 0.09 eV wider."]}, "run_times": {"this_property": ["HSE06 single point with band energies (8 atoms, 98 k-points, bands at 5 k-points, spin-polarised): 39 s on 16 vCPUs (AMD EPYC).", "r²SCAN+U single point with independent-particle optics, 2 runs (8 atoms, 576 k-points, spin-polarised): 43 s (1 k-point for the optics, 17 empty bands) and 10 min (28 empty bands) on 4 vCPUs (AMD EPYC).", "Together these used 55 vCPU-minutes."]}}